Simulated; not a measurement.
{"material": "amorphous Sn₆₆W₁₈Ge₁₆ oxide", "nominal_atomic_percent": {"Ge": 5.03, "O": 68.55, "Sn": 20.75, "W": 5.66}, "how_its_cells_were_made": "The learned potential PET-MAD-S 1.6 cooled 6 melts of about 101 atoms (starting temperature 3200 to 3800 K) at 71 to 83 K/ps, with its pressure corrected to DFT's, to 45% of their starting temperature, and then to 300 K in a few ps. VASP, in r²SCAN+rVV10 without spin, then relaxed each glass's atoms and volume at 0 K. Springs kept the hot anions from pairing. So fast a quench leaves more disorder than a real glass has, and the composition may really crystallise or unmix.", "cell": "Number 1 of 6. One cell's values scatter about the glass's.", "atoms_in_the_cell": {"Ge": 5, "O": 70, "Sn": 21, "W": 6}, "structure": {"method": "A learned potential's quench, last relaxed in r²SCAN+rVV10 by our DFT code.", "cubic_cell_side_angstrom": 11.239, "positions_angstrom": {"Ge": [[4.05, 2.38, 6.6], [9.22, 3.02, 5.92], [5.04, 6.78, 6.34], [3.91, 8.72, 1.43], [9.13, 9.76, 10.78]], "O": [[3.32, 3.9, 6.07], [3.53, 1.67, 8.17], [8.72, 3.16, 10.26], [9.05, 9.52, 4.08], [1.07, 2.67, 7.23], [0.08, 8.28, 7.55], [2.41, 0.58, 10.21], [1.01, 6.01, 6.6], [0.23, 8.59, 3.05], [2.45, 0.19, 3.01], [3.82, 7.01, 7.6], [5.56, 4.18, 0.7], [3.95, 5.61, 2.28], [8.78, 7.0, 8.7], [1.09, 10.51, 0.92], [10.61, 9.22, 10.11], [6.6, 9.41, 7.38], [2.89, 1.25, 5.62], [2.5, 8.75, 5.6], [4.66, 10.49, 4.26], [10.52, 5.7, 0.07], [4.92, 10.39, 9.59], [5.54, 4.25, 4.04], [9.37, 10.13, 7.54], [4.01, 6.17, 5.09], [6.18, 2.2, 9.98], [8.25, 4.13, 4.73], [8.1, 1.77, 5.2], [4.39, 10.64, 6.86], [7.06, 4.78, 9.31], [5.51, 8.15, 5.3], [11.1, 0.84, 9.37], [2.48, 3.78, 9.72], [0.14, 3.05, 10.25], [6.68, 0.32, 0.51], [10.47, 4.3, 5.86], [4.03, 2.01, 0.64], [9.07, 6.92, 2.9], [10.51, 5.09, 8.74], [2.89, 8.21, 0.14], [5.62, 1.49, 2.89], [3.08, 8.48, 2.93], [10.15, 1.77, 1.09], [7.08, 10.74, 5.28], [5.51, 3.33, 7.54], [4.05, 5.72, 10.7], [1.42, 11.14, 7.59], [8.38, 3.35, 7.45], [1.79, 4.55, 0.96], [8.93, 0.27, 10.41], [7.62, 9.38, 9.96], [9.13, 9.41, 1.24], [3.9, 10.51, 1.11], [5.27, 1.9, 5.4], [1.86, 4.99, 4.03], [1.5, 1.94, 1.41], [10.61, 4.4, 2.78], [5.44, 7.87, 1.42], [9.6, 6.82, 5.54], [5.57, 7.48, 9.81], [3.26, 3.06, 3.24], [0.45, 10.69, 4.84], [6.5, 6.42, 7.15], [10.12, 1.45, 6.44], [7.76, 6.36, 0.19], [2.56, 9.0, 8.68], [7.6, 2.92, 2.1], [7.33, 1.04, 8.14], [0.78, 2.61, 4.52], [1.73, 6.55, 9.25]], "Sn": [[9.67, 5.42, 4.13], [11.11, 10.15, 8.44], [3.35, 10.85, 8.56], [0.85, 5.08, 10.31], [6.88, 2.74, 3.92], [5.82, 6.24, 0.32], [7.02, 7.9, 8.52], [10.31, 6.5, 7.33], [3.57, 3.92, 0.24], [8.94, 5.43, 10.16], [1.12, 3.5, 2.66], [3.5, 7.41, 9.71], [8.39, 0.23, 6.57], [3.97, 1.16, 3.9], [1.58, 2.08, 9.07], [1.96, 7.71, 7.14], [0.87, 1.05, 5.85], [1.84, 9.59, 3.94], [1.32, 4.16, 5.85], [6.11, 2.15, 0.99], [6.63, 0.03, 9.83]], "W": [[2.39, 0.38, 0.95], [5.55, 9.9, 5.73], [3.85, 4.83, 3.82], [6.92, 3.16, 8.58], [9.95, 1.87, 10.65], [9.7, 8.61, 2.81]]}}, "density": {"method": "The volume that VASP's r²SCAN+rVV10 gave after the learned potential's quench.", "known_error": "It was 4% from the measured density (root mean square) in 45 oxide glasses and dense films.", "g_per_cm3": 5.94}, "thermal_conductivity": {"method": "Calculated by the harmonic theory of Allen and Feldman, in r²SCAN+rVV10 without spin, by our plane-wave PAW DFT code. That relaxed the cell's atoms again at its volume, to 0.003 eV/Å, and found its force constants by perturbation theory, at 500 eV and Γ. They were interpolated to 4×4×4 wavevectors, with the long-ranged forces of the Born charges. A mode's diffusivity sums its couplings to the others by the heat flux, and we gave that sum's delta function a Gaussian's standard deviation of 1.1 meV, which is four spacings of the lower half of the modes. The modes have Bose–Einstein statistics, and the structure is frozen at every temperature. Anharmonicity, the long free paths of sound waves, any electrons' heat and a film's interfaces are left out.", "known_error": "It usually reads low, and it failed its check on films. For about 55 bulk oxide glasses at room temperature, it gave a median 0.8 of the measured value, and 0.65 to 1.1 for eight in ten. About a quarter of those were measured as diffusivities, which we multiplied by our own heat capacities. For 19 oxide and nitride films the median was 0.8 too, but that range was 0.5 to 1.6, and it predicted the changes between one laboratory's films no better than assuming none. In–Zn and In–Ga–Zn oxides read 0.45 to 0.75, and no oxide of Hf or Zr could be checked. Other temperatures are nearly unchecked, and the cold values can be much lower still, as Si₃N₄'s was at 100 K.", "at_300_k_w_per_m_k": 0.593, "along_x_y_and_z_at_300_k_w_per_m_k": [0.632, 0.559, 0.588], "by_temperature_w_per_m_k": {"100 K": 0.342, "150 K": 0.442, "200 K": 0.51, "250 K": 0.558, "300 K": 0.593, "400 K": 0.639, "500 K": 0.665, "600 K": 0.681}}, "dielectric_response": {"method": "Perturbation theory in r²SCAN+rVV10 by our DFT code, on a shifted 2×2×2 mesh, with the ions' part from the harmonic modes at Γ. One soft mode can dominate that part in a cell.", "known_error": "These weren't themselves checked against measurements. In 356 oxide cells both constants were a median 2% above those of a method in VASP, whose static constant erred by about 25% against measured oxides. That one was 1.6 to 1.8 times too high for five of nine films with much La or Zr, and only 0.4 to 0.6 of the four highest measured constants, those of Nb₂O₅, SrTa₂O₆, LaLuO₃ and a bismuth borate.", "electronic_dielectric_constant": 3.79, "static_dielectric_constant": 11.7, "mean_born_charges_e": {"Ge": 3.8, "O": -1.95, "Sn": 4.11, "W": 5.21}}, "run_times": ["r²SCAN+rVV10 relaxation, perturbation theory with a field and Allen–Feldman sums in our DFT code (102 atoms): 703 s on 16 vCPUs (AMD EPYC)."]}